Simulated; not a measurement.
{"formula": "CaCuP2O7", "space_group": "P2_1/c", "property": "dielectric response", "method": {"name": "r²SCAN finite displacements for the vibrations and the Born charges, by forces and Berry phases, and HSE06 perturbation theory for the electronic permittivity, at 0 K, in its magnetic order", "program": "dft", "known_error": "In our tests of this method on magnetic insulators in which HSE06 gave a value, most of them with a U, the electronic permittivity was typically 5% from the measured one (12 crystals, whose mean errors reached 10%), and the static one typically 7% (15, many measured at room temperature, whose mean errors reached 21%)."}, "notes": ["Perturbation theory here doesn't take r²SCAN with spin, so the electronic permittivity is HSE06's, on the same structure.", "The indices and the reflectance, at normal incidence, hold well below the gap and above the vibrations, and the polarisability is by Clausius and Mossotti's relation. A single permittivity is a mean over directions, and the single index and the reflectance follow from the mean electronic permittivity. The principal indices are listed lowest first, and the birefringence is their spread.", "Tensors have x along a and y in the plane of a and b, and a Born tensor is that of the atom at its site's listed position, with a row for each direction of the field. An element's sites are numbered in the structure's order.", "The listed frequencies are harmonic, at Γ and transverse, with each degenerate set given once. Stability away from Γ wasn't calculated.", "The remaining notes are on the crystal's structure and ground state.", "r²SCAN can choose the wrong magnetic order, or give one to a crystal that really has none."], "caution": "The crystal's structure or ground state is in some doubt; see the notes after the results.", "structure": {"cell": {"a": 5.233, "b": 8.035, "c": 13.256, "beta": 111.72}, "sites": [["Ca", "4e", 0.0126, 0.1786, 0.2242], ["Cu", "4e", 0.3163, 0.64, 0.6109], ["P", "4e", 0.3265, 0.2011, 0.0148], ["P", "4e", 0.4108, 0.0277, 0.6643], ["O", "4e", 0.1158, 0.1851, 0.9018], ["O", "4e", 0.1782, 0.0434, 0.7054], ["O", "4e", 0.2517, 0.1021, 0.0995], ["O", "4e", 0.3108, 0.1059, 0.5455], ["O", "4e", 0.3303, 0.6229, 0.7657], ["O", "4e", 0.3738, 0.6653, 0.4716], ["O", "4e", 0.498, 0.6496, 0.1547]], "relaxed_in": "r²SCAN", "starting_structure": "a measured one from the Crystallography Open Database"}, "values": {"static_permittivity": 7.65, "electronic_permittivity": 2.83, "ionic_permittivity": 4.82, "refractive_index": 1.68, "principal_refractive_indices": [1.644, 1.701, 1.703], "birefringence": 0.059, "reflectance_below_the_gap": 0.065, "electronic_polarisability_Å3_per_formula_unit": 11.7, "static_permittivity_tensor": [[7.26, 0, 0.29], [0, 7.88, 0], [0.29, 0, 7.82]], "electronic_permittivity_tensor": [[2.74, 0, -0.08], [0, 2.9, 0], [-0.08, 0, 2.85]], "born_charges_e": [{"site": "Ca", "mean": 2.57, "tensor": [[2.76, 0.02, -0.03], [-0.08, 2.42, 0.14], [-0.03, 0.21, 2.52]]}, {"site": "Cu", "mean": 2.06, "tensor": [[1.85, 0.1, -0.31], [0.24, 2.22, 0.07], [-0.16, 0.23, 2.11]]}, {"site": "P1", "mean": 3.62, "tensor": [[3.54, -0.19, 0.33], [0.22, 3.74, -0.36], [-0.73, 0.67, 3.57]]}, {"site": "P2", "mean": 3.69, "tensor": [[3.07, -0.07, -0.26], [-0.36, 4.28, -0.71], [0.21, 0.31, 3.7]]}, {"site": "O1", "mean": -1.68, "tensor": [[-1.78, -0.07, -0.48], [-0.15, -1.12, 0.08], [-0.37, 0.02, -2.14]]}, {"site": "O2", "mean": -1.68, "tensor": [[-2.11, 0.03, 0.37], [0.02, -1.62, 0.1], [0.34, -0.07, -1.29]]}, {"site": "O3", "mean": -1.68, "tensor": [[-1.44, -0.1, 0.36], [-0.29, -1.98, 0.54], [0.54, 0.37, -1.63]]}, {"site": "O4", "mean": -1.84, "tensor": [[-0.88, -0.26, 0.16], [-0.13, -2.52, 1.03], [0.14, 1.05, -2.12]]}, {"site": "O5", "mean": -1.75, "tensor": [[-1.59, 0.34, -0.14], [0.35, -1.63, 0.29], [-0.38, 0.41, -2.03]]}, {"site": "O6", "mean": -1.63, "tensor": [[-2.22, -0.27, 0.01], [-0.18, -1.07, 0.01], [0.46, 0.23, -1.58]]}, {"site": "O7", "mean": -1.68, "tensor": [[-1.2, -0.26, -0.03], [-0.42, -2.73, 0.16], [-0.03, 0.39, -1.1]]}], "infrared_active_frequencies_cm-1": [93, 103, 116, 133, 134, 140, 155, 162, 166, 171, 176, 177, 181, 194, 206, 212, 215, 225, 244, 248, 255, 259, 262, 283, 296, 322, 328, 346, 363, 367, 379, 379, 411, 422, 426, 502, 506, 510, 522, 530, 538, 556, 556, 587, 594, 625, 630, 741, 742, 926, 934, 998, 1000, 1020, 1021, 1032, 1052, 1081, 1103, 1145, 1145, 1175, 1200], "permittivity_that_each_adds": [0.01, 0.01, 0.21, 0.04, 0.07, 0.23, 0.2, 0.0, 0.02, 0.03, 0.02, 0.16, 1.02, 0.05, 0.08, 0.02, 0.29, 0.25, 0.01, 0.16, 0.15, 0.0, 0.0, 0.28, 0.16, 0.01, 0.05, 0.0, 0.01, 0.01, 0.0, 0.01, 0.01, 0.01, 0.02, 0.07, 0.13, 0.13, 0.12, 0.03, 0.06, 0.0, 0.0, 0.04, 0.0, 0.0, 0.01, 0.02, 0.02, 0.06, 0.11, 0.03, 0.03, 0.01, 0.06, 0.07, 0.02, 0.04, 0.08, 0.03, 0.04, 0.02, 0.0], "other_optical_frequencies_cm-1": [79, 82, 97, 118, 121, 126, 133, 141, 141, 146, 148, 162, 176, 180, 180, 193, 196, 201, 208, 215, 221, 241, 248, 251, 265, 271, 297, 299, 319, 331, 342, 355, 381, 389, 389, 413, 441, 444, 498, 504, 527, 529, 531, 536, 549, 576, 596, 597, 618, 632, 765, 768, 929, 947, 990, 994, 1013, 1016, 1043, 1051, 1074, 1095, 1140, 1146, 1150, 1170], "highest_polar_longitudinal_frequency_cm-1": 1217}, "measured": ["Measured: static permittivity 9.8 (monoclinic, ceramic, LCR meter).", "Measured: static permittivity 7.33 (ceramic, microwave frequency)."], "ground_state": {"method": "r²SCAN", "program": "dft", "energy_above_hull_meV_per_atom": 0, "magnetic_order": "antiferromagnetic"}, "notes_on_the_results": {"notes": ["Of the 4.82 that the ions add to the mean permittivity, 1.02 comes from the vibration at 181 cm⁻¹ (kinetic energy 52% Ca, 32% O and 10% Cu). The lowest vibration that adds 0.1 or more is at 116 cm⁻¹ (44% Ca, 41% O and 11% Cu), and adds 0.21. The polar vibrations' mean frequency, weighted by what each adds and taken over inverse squares, is 210 cm⁻¹.", "The lowest optical vibration's kinetic energy is 38% O, 24% Cu, 19% Ca and 18% P, and the highest one's 57% O and 43% P.", "The structure's symmetry forbids piezoelectricity.", "For comparison, the crystal was relaxed again and calculated wholly in PBEsol, with a U of 7 eV on Cu. Its volume there is the same. Its gap on the k-mesh is then 2.26 eV. That gives a mean electronic permittivity of 3.25 and a static one of 8.44, with the lowest vibration at 78 cm⁻¹. That relaxation, and any run in PBEsol with phonons or Berry phases, count in this record's times, but not in its values.", "The remaining notes are on the crystal's structure and ground state.", "Learned potentials relaxed some other structures of this formula and put them higher, and DFT didn't calculate them, so one may still be lower.", "Without a U, the gap in r²SCAN of a compound with moments on an open d shell can be several times too narrow."]}, "run_times": {"this_property": ["r²SCAN finite-difference Γ-point phonons with their ground state (44 atoms, 30 k-points, spin-polarised): 1.9 h on 16 vCPUs (AMD EPYC).", "r²SCAN single point with Berry-phase polarisation, 67 runs (44 atoms, 72 k-points, spin-polarised): 3.1 to 16 min each on 16 vCPUs, summing to 7.6 h.", "HSE06 single point (44 atoms, 12 k-points, spin-polarised): 61 s on 16 vCPUs (AMD EPYC).", "HSE06 DFPT permittivity and Born charges with their ground state (44 atoms, 12 k-points, spin-polarised): 27 min on 32 vCPUs (AMD EPYC).", "PBEsol+U single point, 3 runs (44 atoms, spin-polarised): from 14 s (24 k-points) to 94 s (72 k-points) on 16 vCPUs (Intel Xeon), summing to 2.2 min.", "PBEsol+U search for the lowest filling of the orbitals (44 atoms, 6 k-points, spin-polarised, light settings): 41 s on 4 vCPUs (AMD EPYC).", "PBEsol+U relaxation (44 atoms, 24 k-points, spin-polarised, 8 steps): 31 s on 16 vCPUs (AMD EPYC).", "PBEsol+U single point with band energies, 3 runs (44 atoms, 72 k-points, spin-polarised): from 51 s (bands at 15 k-points) to 1.9 min (bands at 79 k-points) on 16 vCPUs (Intel Xeon), summing to 3.7 min.", "PBEsol+U DFPT Γ-point phonons, permittivity and Born charges with their ground state (44 atoms, 30 k-points, 48-point k-mesh for the field's response in a reduced basis, spin-polarised): 5.0 h on 16 vCPUs (Intel Xeon).", "Together these used 248 vCPU-hours."]}}